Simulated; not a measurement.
{"formula": "K2NaCuF6", "space_group": "Fm-3m", "property": "band gap and magnetic moments under pressure", "method": {"name": "r²SCAN, from cells of slightly less and more volume with the shape and atoms relaxed, at 0 K", "program": "dft", "known_error": "In our tests of r²SCAN on nine mostly stiff crystals without moments, the gap's dE/d ln V was on average 1.0 eV from the measured one and its dE/dP 7 meV per GPa, though a soft crystal's error per GPa can be many times that, and those tests say nothing of a magnet's slopes."}, "notes": ["The remaining notes are on the crystal's structure and ground state.", "r²SCAN can choose the wrong magnetic order, or give one to a crystal that really has none."], "caution": "Some of these results are doubtful; see the notes after them.", "structure": {"cell": {"a": 8.187}, "sites": [["K", "8c", 0.25, 0.25, 0.25], ["Na", "4a", 0, 0, 0], ["Cu", "4b", 0.5, 0.5, 0.5], ["F", "24e", 0.2695, 0, 0]], "relaxed_in": "r²SCAN", "starting_structure": "a calculated one from the Materials Project"}, "values": {"gap_slope_with_pressure_meV_per_GPa": 7.6, "gap_slope_with_log_volume_eV": -0.4, "least_direct_gap_slope_with_log_volume_eV": -0.36, "log_moment_slope_with_log_volume": 0.03, "hydrostatic_bulk_modulus_GPa": 52.3}, "ground_state": {"method": "r²SCAN", "program": "dft", "energy_above_hull_meV_per_atom": 0, "band_gap_eV": 2.12, "magnetic_order": "antiferromagnetic"}, "notes_on_the_results": {"notes": ["With 2% less and more volume (steps of 0.02 in ln V), and the shape and atoms relaxed, in the same magnetic order, the pressure changes by +1.10 and −0.99 GPa, which is a bulk modulus of 52.3 GPa.", "The r²SCAN gap changes by +8 meV when squeezed and by −8 meV when stretched, so dE/d ln V is −0.40 eV and dE/dP is 7.6 meV per GPa.", "The least direct gap changes by +8 meV when squeezed and by −7 meV when stretched, so its dE/d ln V is −0.36 eV and its dE/dP is 6.8 meV per GPa.", "The integral of the spin density's size, which is 0.21 μB per atom, changes by −0.06% when squeezed and by +0.06% when stretched, so d ln m/d ln V is 0.03.", "A slope of under 1 eV in the volume is within the method's error, so even its sign is unsure.", "The remaining notes are on the crystal's structure and ground state.", "Without a U, the gap in r²SCAN of a compound with moments on an open d shell can be several times too narrow."]}, "run_times": {"this_property": ["r²SCAN relaxation in a fixed cell, 5 runs (20 atoms, 150 k-points, spin-polarised): from 12 s (1 step) to 19 s (3 steps) on 16 vCPUs (AMD EPYC), summing to 78 s.", "r²SCAN single point with band energies, 3 runs (20 atoms, 150 k-points, bands at 16 k-points, spin-polarised): 12 to 14 s each on 16 vCPUs (AMD EPYC), summing to 40 s.", "Together these used 31 vCPU-minutes."]}}